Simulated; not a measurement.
{"step": "HI* → H* + I*", "face": "θ-CuAl₂(101)", "about": "Part of a network of reactions for the thermal atomic layer deposition of CuAl2 on itself. The slab was cut from the crystal at rev-vdW-DF2's lattice (a = 6.044, c = 4.870 Å), and is 6.3 Å thick, with its lowest 42% of atoms held and Al and Cu outermost. In rev-vdW-DF2 its surface energy is 20% above that of the lowest face that was tried, (001), at chemical potentials midway between those of the film's equilibria with its two neighbouring solids. In rev-vdW-DF2's tests of this slab with Cl, CO and an adatom, a finer k-mesh than the energies' moved an energy of adsorption by up to 0.03 eV (2.5%), a wider cell (where the site was the same) by 0.01 eV (1.1%), and more held layers by 0.11 eV (10.4%), where the percentages are of those energies' mean size. By rev-vdW-DF2's static energies this ending would take up more Al even at the film's Al-poor limit, so a lone fragment here binds to a face that would probably be partly covered. The film is taken to be this form of the crystal, though it may grow in another, or be amorphous.", "method": "Plane-wave PAW DFT in our DFT code. rev-vdW-DF2 made the structures and vibrations, from starts that learned potentials proposed, and r²SCAN+rVV10, optB88-vdW and RPBE are single points on those structures. optB88-vdW is close kin to rev-vdW-DF2, so their agreement shows little, and RPBE has no dispersion, so it binds large fragments too weakly. A star marks what is adsorbed. Each fragment is alone in its cell on a clean face, where a film that grows is crowded and rough. Energies are electronic, with no zero-point energy unless they say so. The slab is Al48Cu24, with its lowest 30 atoms held, in a cell of 1.41 nm² by 25 Å, with a dipole correction. Its k-mesh is 2×2 shifted for structures and 3×3 shifted for energies, which are extrapolated from a Gaussian smearing of 0.2 eV. Each energy had a search for lower electronic states. rev-vdW-DF2's also tested for a magnet, and the other methods have spin only where it found one. Wavenumbers are with the slab held still, so by the reduced mass the stretch of a bond to one of its atoms is too low, by up to about half where that atom is much the lighter. Reactants and products are each at their lowest found, and apart, from runs that aren't among those timed here. Free molecules and solids were relaxed in rev-vdW-DF2 too, in cells and meshes of their own, and each method has one cutoff for them and the slab. Atoms count as bonded within 1.22 times the sum of their covalent radii plus 0.1 Å, and hollows of different stacking aren't told apart.", "search": "The learned potential PET-MAD began 18 scans and 40 guesses with the bonds half made, and refined the lowest, which it also tried at 24 other places. Another learned potential climbed from 32 copies of the lowest tops. DFT tried 2 of the lowest paths, and a lower one may exist. Moves between sites and conformers are taken to be faster than the step. One calculator jumped between all these structures, which is the likely cause of any warning on its trajectory's energy.", "known_errors": ["Against 15 barriers of small molecules on Ru, Rh, Ir and NiAl, derived from measurements (three are those of functionals that match molecular beams, one of them RPBE), the mean absolute error was 0.41 eV (46% of the mean size) in rev-vdW-DF2, 0.50 (55%) in r²SCAN+rVV10, 0.35 (39%) in optB88-vdW and 0.16 (18%) in RPBE. On average rev-vdW-DF2 put the 7 from the gas 0.56 eV (77%) too low, the 5 splittings on the surface 0.29 eV (31%) too low and the 3 recombinations 0.28 eV (22%) too high. In rev-vdW-DF2, 29 differences between them of over 0.2 eV (0.87 on average) were 58% off, and 86% had the right sign. So rev-vdW-DF2 missed our pass mark (0.2 eV and 25%, with differences under 50% off and 85% right in sign). RPBE met it. Trends between faces are barely tested. No measured case had a halogen, a precursor or a large ligand, or was on Mo or a silicide.", "A random 162 steps were searched again on PET-MAD alone, about three times as hard and from another seed. In rev-vdW-DF2 its top was over 0.1 eV lower (about 14% of a typical barrier) in 24, and that much higher in 11. Only 10 of the lower ones were converged saddles that lead to the products, and those were at most 0.5 eV lower.", "As a test of the program alone, VASP made r²SCAN+rVV10 single points on the same structures for 1099 steps of smaller fragments without spin. Its barriers differed from our DFT code's by a mean 0.004 eV (0.6% of their mean size), and by at most 0.03."], "outcome": "The top is a saddle that was converged on DFT's forces, with a negative curvature along its mode. DFT relaxations from its two sides gave the structures before and after it. Those could stop at 0.05 eV/Å, so either may be a shelf and no true minimum. The saddle's mode hardly changes the reacting I–H distance, so it's mainly another motion, such as a turn, a slide or an approach to the slab.", "top_above_the_reactants_eV": {"rev-vdW-DF2": 0.07, "r²SCAN+rVV10": 0.04, "optB88-vdW": 0.06, "RPBE": 0.03, "range": "0.04 eV, of values near zero (0.03 eV without RPBE)"}, "top_above_the_free_molecule_eV": {"rev-vdW-DF2": -0.23, "r²SCAN+rVV10": -0.25, "optB88-vdW": -0.27, "RPBE": 0.1, "range": "0.37 eV, 174% of their mean size (0.04 eV without RPBE)", "signs": "differ, but only by RPBE's"}, "reaction_energy_eV": {"rev-vdW-DF2": -1.68, "r²SCAN+rVV10": -2.04, "optB88-vdW": -1.67, "RPBE": -1.61, "range": "0.43 eV, 25% of their mean size (0.37 eV without RPBE)", "signs": "agree"}, "rates": {"about": "By transition-state theory, at kT/h over the highest in free energy of the top and the two sides, with no tunnelling, diffusion or count of equivalent paths. Where two fragments meet, a constant is per site, and is to be multiplied by both coverages. The adsorbate's atoms vibrate harmonically on a rigid slab, with imaginary modes and those under 50 cm⁻¹ raised to that, which understates the entropy of what is loosely bound.", "°C": [200, 300, 400], "forward": {"rev-vdW-DF2_zero_point_change_to_the_top_eV": -0.01, "rev-vdW-DF2_prefactor_over_the_top_at_300_°C_per_s": "7.1e+12", "log10_rate_constant_per_s": {"rev-vdW-DF2": [12.2, 12.3, 12.4], "r²SCAN+rVV10": [12.5, 12.6, 12.6], "optB88-vdW": [12.3, 12.4, 12.5], "RPBE": [12.6, 12.7, 12.7], "range": [0.4, 0.4, 0.3], "range_without_RPBE": [0.3, 0.3, 0.2]}}, "backward": {"rev-vdW-DF2_zero_point_change_to_the_top_eV": -0.03, "rev-vdW-DF2_prefactor_over_the_top_at_300_°C_per_s": "6.2e+13", "log10_rate_constant_per_s": {"rev-vdW-DF2": [-4.6, -1.3, 1.0], "r²SCAN+rVV10": [-8.2, -4.3, -1.5], "optB88-vdW": [-4.5, -1.2, 1.1], "RPBE": [-3.4, -0.3, 1.8], "range": [4.8, 4.0, 3.3], "range_without_RPBE": [3.7, 3.1, 2.6]}}, "from_the_gas": {"about": "Of an ideal gas that is trapped at every collision, and then either leaves or takes this step, on 15 sites a nm².", "collisions_per_site_and_s_at_10_Pa": [7100.0, 6500.0, 6000.0], "log10_chance_per_collision": {"rev-vdW-DF2": [-0.1, -0.2, -0.2], "r²SCAN+rVV10": [-0.1, -0.1, -0.2], "optB88-vdW": [0.0, -0.1, -0.1], "RPBE": [-3.0, -2.7, -2.4], "range": [3.0, 2.6, 2.3], "range_without_RPBE": [0.1, 0.1, 0.1]}}}, "in_rev-vdW-DF2": {"apart": {"HI*": "no bond to the slab", "H*": "H to 1 Al and 1 Cu", "I*": "I to 1 Al and 1 Cu"}, "along_the_path": {"before": {"eV_against_the_top_on_the_structures_mesh": -0.02, "parting_I1–H2_Å": 1.65, "bonded": "no bond to the slab"}, "top": {"eV_against_the_top_on_the_structures_mesh": 0.0, "parting_I1–H2_Å": 1.64, "bonded": "no bond to the slab"}, "after": {"eV_against_the_top_on_the_structures_mesh": -1.68, "parting_I1–H2_Å": 4.76, "bonded": "I to 1 Al and 1 Cu; H to 1 Al and 1 Cu"}}, "at_the_top": {"bonds_to_the_slab_Å": "none, and the nearest contact is 3.38 Å", "own_bonds_Å": {"I1–H2": 1.64}, "bader_charge_e": -0.01, "bader_charges_e": {"I1": 0.04, "H2": -0.05}, "work_function_eV": {"clean": 4.6, "with_it": 4.5}, "largest_move_of_a_slab_atom_Å": 0.02, "wavenumbers_cm-1": "110i 9 18 29 124 2155", "structure_Å": "I1 0.00 0.00 2.91; H2 1.62 0.21 2.95"}}, "notes": ["No barrier was sought between the gas and its adsorbed state."], "run_times": ["a search for a fragment's poses with the learned potential PET-MAD (74 atoms): 100 s on 16 vCPUs (AMD EPYC).", "a search for a step's saddles with the learned potential PET-MAD (74 atoms): 818 s on 16 vCPUs (Intel Xeon).", "rev-vdW-DF2 search for a saddle and its ends in our DFT code, with the learned potential PET-MAD choosing the steps (74 atoms): 499 s on 16 vCPUs (AMD EPYC).", "rev-vdW-DF2 relaxation of a slab in our DFT code (72 atoms): 53 s on 16 vCPUs (Intel Xeon).", "rev-vdW-DF2 single point on a slab in our DFT code, with a search for lower electronic states, 3 runs (72 to 74 atoms): 18 to 295 s each on 16 vCPUs (AMD EPYC, Intel Xeon).", "r²SCAN+rVV10 single point on a slab in our DFT code, with a search for lower electronic states, 2 runs (72 to 74 atoms): 124 to 322 s each on 16 vCPUs (AMD EPYC, Intel Xeon).", "optB88-vdW single point on a slab in our DFT code, with a search for lower electronic states, 2 runs (72 to 74 atoms): 32 to 134 s each on 16 vCPUs (Intel Xeon).", "RPBE single point on a slab in our DFT code, with a search for lower electronic states, 2 runs (72 to 74 atoms): 27 to 34 s each on 16 vCPUs (AMD EPYC).", "searches for saddles and their ends with a learned potential, and not DFT (74 atoms): 27 s on one shared H100.", "rev-vdW-DF2 force constants of an adsorbate by finite differences in our DFT code (74 atoms): 180 s on 16 vCPUs (Intel Xeon)."]}